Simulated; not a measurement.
{"formula": "Sc2Pd3Au3", "space_group": "R32", "property": "Bader charges", "method": {"name": "r²SCAN, with Bader's analysis of the density", "program": "our DFT code", "known_error": "In our tests on over 100 crystals, our DFT code's and VASP's mean charges of an element differed by 0.01 e in the median, and by about 0.3 e at most, in perchlorates, where our DFT code's match a calculation with all the electrons."}, "notes": ["A Bader charge is not an oxidation state: in a salt it's usually smaller, and in an alloy it also counts how the atoms share the space.", "Our own script averages the atoms' charges, and gives any maximum of the density on a bond between two like atoms of a non-metal or metalloid to those atoms.", "Electrons between the atoms, as in an electride, count as an atom's unless the density has a maximum there.", "The values leave out spin–orbit coupling."], "structure": {"cell": {"a": 7.601, "c": 8.316}, "sites": [["Sc", "6c", 0, 0, 0.2329], ["Pd", "9d", 0.2904, 0, 0], ["Au", "9e", 0.7361, 0, 0.5]], "relaxed_in": "r²SCAN", "starting_structure": "a calculated one from the Alexandria database"}, "values": {"mean_charges_e": {"Sc": 1.7, "Pd": -0.51, "Au": -0.62}, "mean_basin_volumes_Å3": {"Sc": 10.5, "Pd": 18.5, "Au": 20.7}}, "ground_state": {"method": "r²SCAN", "program": "our DFT code", "energy_above_hull_meV_per_atom": 99, "magnetic_order": "none"}, "run_times": {"this_property": ["Our DFT code, r²SCAN single point with Bader charges (8 atoms, 686 k-points): 50 s on 4 vCPUs (Intel Xeon)."]}}